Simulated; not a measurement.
{"formula": "Na2FeCl4", "space_group": "Pbam", "property": "magnetic ground state among collinear orders", "method": {"name": "r²SCAN+U (U = 2.5 eV on Fe)", "program": "dft", "known_error": "On oxides and halides with a U in our tests, it told rightly whether a magnet has a net moment or is an antiferromagnet in 158 of 184, missed measured ordered moments by 0.3 μB on average, and gave an order to 10 of 11 that really have none. Its competing phases and elements may have used any of our builds. Put on one zero, their energies agreed within 0.13 meV per atom in nine of ten, but about one magnetic run in fifty ended in another state."}, "notes": ["The moments are spins alone, and a site's is that within a sphere whose radius is about 0.4 of its atom's shortest bond.", "A label such as Cl1 counts that element's sites, in the structure's order.", "In our tests on five chlorides and bromides, the gap in r²SCAN with a U was up to 1.5 eV too narrow."], "caution": "Some of these results are doubtful; see the notes after them.", "structure": {"cell": {"a": 6.878, "b": 11.706, "c": 3.827}, "sites": [["Na", "4g", 0.0847, 0.3215, 0], ["Fe", "2b", 0, 0, 0.5], ["Cl", "4g", 0.2357, 0.0459, 0], ["Cl", "4h", 0.1209, 0.805, 0.5]], "relaxed_in": "r²SCAN+U (U = 2.5 eV on Fe)", "starting_structure": "a calculated one from the Materials Project"}, "values": {"magnetic_order": "antiferromagnetic", "kind_of_order_is_decided_in_this_method": true, "net_moment_μB_per_formula_unit": 0.0, "site_moments_μB": {"Fe": [3.61, -3.61], "Cl1": [0.05, -0.05], "Cl2": [0.04, -0.04]}, "list_of_orders": [{"order": "the ground state's order (spins opposed in none of the Fe–Fe pairs at 3.83 Å, all at 6.79 Å and none at 6.88 Å)", "energy_meV_per_magnetic_atom": -0.7}, {"order": "spins opposed in none of the Fe–Fe pairs at 3.83 Å, half at 6.79 Å and all at 6.88 Å", "energy_meV_per_magnetic_atom": -0.5}, {"order": "spins opposed in none of the Fe–Fe pairs at 3.83 Å, half at 6.79 Å and none at 6.88 Å", "energy_meV_per_magnetic_atom": -0.3}, {"order": "parallel spins", "energy_meV_per_magnetic_atom": 0}, {"order": "spins opposed in all of the Fe–Fe pairs at 3.83 Å, none at 6.79 Å and none at 6.88 Å", "energy_meV_per_magnetic_atom": 3.0}]}, "ground_state": {"method": "r²SCAN+U", "program": "dft", "energy_above_hull_meV_per_atom": 4}, "notes_on_the_results": {"notes": ["By their coarse meshes of k-points, the list's energies can be several meV off.", "Spins are parallel out to 3.83 Å, and opposed in all of the Fe–Fe pairs at 6.79 Å and in none at 6.88 Å. The spins form alternating (010) layers, 5.9 Å apart.", "This is the lowest state found from ten collinear starts. The list's distances and energies, per Fe, are from rougher runs with fewer k-points, on the structure relaxed from parallel spins. With the full k-points, and relaxed only where that promised a gain, this state lies 0.6 meV per Fe below parallel spins. Relaxing this order promised next to no gain, so its structure is the one to which the parallel start relaxed. The list leaves out further states, from +1.1 up.", "The electrons with a U may settle in several states, and this is the lowest that a search found in this cell."]}}